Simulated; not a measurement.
{"formula": "LaY2SnC", "space_group": "P4/mmm", "property": "relaxed structure and formation energy", "method": {"name": "r²SCAN", "program": "dft", "known_error": "On alloys and other crystals with few anions or none in our tests, it missed measured formation enthalpies by 0.05 eV per atom and volumes by 1.5% on average. Its competing phases and elements may have used any of our builds. Put on one zero, their energies agreed within 0.13 meV per atom in nine of ten, but about one magnetic run in fifty ended in another state."}, "notes": ["A learned potential took the relaxation's first steps, and DFT finished it. No distortion of lower symmetry was looked for, except any that an order of spins or orbitals brings, so the crystal may be unstable against one.", "The values with spin–orbit coupling rest on a further run, with no atom moved. All the others leave it out.", "The hull is built from a list of measured and predicted phases of these elements, in the same method. Most of those were relaxed by a learned potential and then loosely by DFT, which in a few left the potential's cell as it was.", "In our tests the cohesive energies of 22 transition metals missed by 0.4 eV per atom on average, and a compound carries its elements' errors in proportion.", "The states at the Fermi level are averaged over about 0.1 eV.", "Our list of phases has no other structure of this formula, so none was compared.", "r²SCAN puts grey tin, the reference for Sn, about 0.1 eV per atom too far below white tin, the metal (against the real difference in Mehl et al., arXiv:2010.07168). So a metal's formation energy can be about 0.1 eV too high for each Sn atom, as our fit to measured intermetallics also finds, with a wide scatter. That changes its energy above the hull only where elemental Sn is a competing phase."], "values": {"formation_energy_eV_per_atom": -0.682, "energy_above_hull_meV_per_atom": 43, "cohesive_energy_eV_per_atom": 5.29, "band_gap_eV": 0.0, "states_at_fermi_level_per_eV_per_atom": 0.46, "unenhanced_sommerfeld_coefficient_mJ_per_K2_per_mol_of_atoms": 1.09, "density_g_per_cm3": 5.89, "volume_Å3_per_atom": 25.21, "magnetic_order": "none", "formation_energy_with_spin_orbit_eV_per_atom": -0.684, "band_gap_with_spin_orbit_eV": 0.0, "states_at_fermi_level_with_spin_orbit_per_eV_per_atom": 0.47, "dimensions_of_bonding": 3, "is_polar": false, "nearest_neighbours_Å": {"Y–C": 2.47, "La–C": 2.59, "La–Sn": 3.49}, "neighbours": {"La": "2 C at 2.59 Å (180° apart), 4 Sn at 3.49 Å and 8 Y at 3.58 Å", "Y": "2 C at 2.47 Å (180° apart), 4 Y at 3.49 Å, 4 La at 3.58 Å and 4 Sn at 3.58 Å", "Sn": "4 La at 3.49 Å and 8 Y at 3.58 Å [cuboctahedron]", "C": "4 Y at 2.47 Å and 2 La at 2.59 Å [CY₄La₂ octahedron]"}, "lowest_mixture_of_other_formulas": [{"formula": "Y3SnC", "space_group": "Pm-3m", "share_of_atoms": 0.667, "formation_energy_eV_per_atom": -0.78, "structure_is_from": "the Materials Project"}, {"formula": "La3SnC", "space_group": "Pm-3m", "share_of_atoms": 0.333, "formation_energy_eV_per_atom": -0.616, "structure_is_from": "the Materials Project"}], "energy_above_that_mixture_meV_per_atom": 43}, "structure": {"cell": {"a": 4.934, "c": 5.178}, "sites": [["La", "1a", 0, 0, 0], ["Y", "2e", 0, 0.5, 0.5], ["Sn", "1c", 0.5, 0.5, 0], ["C", "1b", 0, 0, 0.5]], "relaxed_in": "r²SCAN", "before_relaxation": {"source": "a calculated one from the Alexandria database", "space_group": "P4/mmm", "cell": {"a": 4.945, "c": 5.175}, "sites": [["La", "1a", 0, 0, 0], ["Y", "2e", 0, 0.5, 0.5], ["Sn", "1c", 0.5, 0.5, 0], ["C", "1b", 0, 0, 0.5]]}}, "notes_on_the_results": {"notes": ["The formation energy is relative to double hcp La, hcp Y (ferromagnetic in r²SCAN, unlike the real metal; the moments lower that metal by about 40 meV per Y atom), grey Sn and graphite.", "No lower state came from starting with parallel or opposed spins."]}, "run_times": {"relaxation_and_ground_state": ["The learned potential PET-MAD, first guess at the structure, which DFT may not use (5 atoms): 13 s on 4 vCPUs (AMD EPYC).", "r²SCAN single point, 12 runs: from 6 s (5 atoms, 256 k-points, light settings) to 19 s (10 atoms, 128 k-points, spin-polarised, light settings) on 4 vCPUs (AMD EPYC), summing to 2.2 min.", "r²SCAN relaxation (5 atoms, 288 k-points, 4 steps): 11 s on 4 vCPUs (AMD EPYC).", "r²SCAN single point with band energies (5 atoms, 320 k-points, bands at 174 k-points): 11 s on 4 vCPUs (AMD EPYC).", "r²SCAN single point with density of states (5 atoms, 216 k-points, 1,728-point k-mesh for the density of states): 17 s on 4 vCPUs (AMD EPYC).", "r²SCAN+SOC single point with density of states (5 atoms, 216 k-points, 1,728-point k-mesh for the density of states): 14 s on 16 vCPUs (AMD EPYC).", "Together these used 16 vCPU-minutes."]}}